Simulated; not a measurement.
{"what": "The passage of one Zr atom through hexagonal bilayer SiO₂ with no defect.", "series": ["Metals through hexagonal bilayer SiO₂ with no defect (the metal changes)", "Zr through openings in hexagonal bilayer SiO₂ (the opening changes)", "Zr through sheets with no defect (the sheet changes)"], "method": "Plane-wave PAW DFT in our DFT code, with a smooth cutoff about 540 eV, Gaussian smearing of 0.01 eV, a dipole correction and a search for lower electronic states at each minimum and top. Structures, and every value that names no other method, are from r²SCAN+rVV10 on Γ alone, at its own lattice constant. The values of HSE06+rVV10, rev-vdW-DF2, RPBE are single points at those structures, and not their own minima or saddles. HSE06's rVV10 has our DFT code's own fitted damping. RPBE has no dispersion. The periodic cell is neutral, with one guest, and the sheet free-standing, with no substrate, metal film or field. Energies are static, with no zero-point or thermal terms, and with collinear spin and no spin–orbit coupling.", "search": "The learned potential PET-MAD-S 1.6 proposed the structures: it dropped the atom on up to ten spots of each face (or of one, where they're alike) and put it at 16 random places in the sheet, all within 3.2 Å of the cell's middle, and relaxed 8 ways through, of which 3 had their minima relaxed in DFT. The minima and tops given here were then relaxed in r²SCAN+rVV10, with every atom free and the cell fixed, the tops by a climbing elastic band. The atom was also dropped on any of the usual sites that those lacked in r²SCAN+rVV10 itself. The path is the lowest over all those hops, which may be joined through copies by symmetry. Hops that looked far lower than the highest weren't climbed. No path was tried on which the atom stays behind in place of one of the sheet's, so a lower route may exist.", "lab_check": "The barriers are unchecked, as we found no measured one for a metal's passage through a known opening. Against related measurements, mostly on supported sheets or bulk crystals, r²SCAN+rVV10 missed two of our marks. Taking a top under the free atom's energy plus 0.3 eV as passable, it gave 4 of 5 reported outcomes (3 of them inferred with DFT's help), but not the only one that was blocked, Au at bilayer silica. For K on graphene it gave a binding 46% (0.46 eV) stronger, and a height just over 7% lower, than those on graphite, against marks of 25% and 7%. It met our marks on 6 bond lengths in graphene's holes (1.2% off on average; 4 are EXAFS fits of N-doped carbon powders) and on adatoms' sites and magnetism (5 of 6 right, but not Co's site).", "known_errors": "The search can miss a lower path or minimum. A second one, with other random starts and twice the effort, moved 5 of 58 random cases' barriers by over 0.1 eV: one down by 0.4 eV (53%), and four up by 8 to 14%. Another learned potential led DFT to a barrier over 0.1 eV lower in 2 of 27 (by 4 to 5%), and to such a deeper minimum in 1 of 28 (by 7% of its binding). Cells about twice as large moved 10 barriers by 0.05 eV on average (1.5% of their mean, but 45% of the smallest), and their binding energies by up to 7%, though the cases that depend most on the k-mesh weren't among them. In 4 cases VASP, on the same structures, differed by up to 0.02 eV in the barrier (at most 8%) and up to 0.13 eV in the binding energy (29% of that one).", "definitions": "A minimum counts if the guest has pulled none of the sheet's atoms from its place, or else only where no other was found. A landing is the lowest such one that an atom dropped from that side relaxed into, which can lie within the sheet, or at which the proposed paths stopped at over 2.6 Å from the middle on that side, if the way from there has the same top. A barrier is the path's top over that landing, so it leaves out the energy to get away again afterwards. The binding energy is the free atom's and the empty sheet's, less that of the deepest minimum that counts, which needn't lie on the path. A height is over the sheet's middle plane, as that lies about the atom. The solid metal is hcp Zr.", "empty_sheet": {"cell": "Si28O56", "unstrained_lattice_constant_A": 5.262, "faces_are_alike": true, "widest_straight_channel_radius_to_the_nuclei_A": 2.62, "cell_moment_muB": {"r²SCAN+rVV10": 0.0, "HSE06+rVV10": 0.0, "rev-vdW-DF2": 0.0, "RPBE": 0.0}, "highest_filled_and_lowest_empty_level_from_the_upper_vacuum_eV": {"r²SCAN+rVV10": [-8.43, -2.34], "HSE06+rVV10": [-9.31, -2.25]}}, "free_atom_moment_muB": {"r²SCAN+rVV10": 4.0, "HSE06+rVV10": 4.0, "rev-vdW-DF2": 2.0, "RPBE": 2.0}, "outcome": "A trap lies on the path, out of which the atom has to climb about 1.3 eV in r²SCAN+rVV10, more than the barrier from above. In r²SCAN+rVV10 the cell's moment is 2 μB at the upper landing and 4 at the top, so the barrier assumes that the spin changes freely on the way.", "energies": {"barrier_from_above_eV": {"r²SCAN+rVV10": 0.98, "HSE06+rVV10": 1.0, "rev-vdW-DF2": 1.19, "RPBE": 0.89}, "binding_energy_eV": {"r²SCAN+rVV10": 1.8, "HSE06+rVV10": 1.95, "rev-vdW-DF2": 2.3, "RPBE": 1.54}, "top_over_the_free_atom_eV": {"r²SCAN+rVV10": 0.52, "HSE06+rVV10": 0.48, "rev-vdW-DF2": 0.39, "RPBE": 1.32}, "top_over_the_deepest_minimum_eV": {"r²SCAN+rVV10": 2.32, "HSE06+rVV10": 2.43, "rev-vdW-DF2": 2.7, "RPBE": 2.85}, "deepest_minimum_over_the_solid_metal_eV": {"r²SCAN+rVV10": 4.16}, "top_over_the_solid_metal_eV": {"r²SCAN+rVV10": 6.48}}, "agreement": {"barrier_from_above": "The 4 functionals span 0.30 eV (31% of r²SCAN+rVV10's value), and agree on the sign.", "binding_energy": "The 4 functionals span 0.76 eV (42% of r²SCAN+rVV10's value), and agree on the sign.", "top_over_the_free_atom": "The 4 functionals span 0.93 eV (179% of r²SCAN+rVV10's value), and agree on the sign."}, "landing_from_above": {"height_A": 2.44, "nearest_neighbours_A": {"O": [2.55, 2.55, 2.55, 2.55, 2.56, 2.56], "Si": [3.17, 3.17, 3.17, 3.17, 3.17, 3.17]}, "guest_hirshfeld_moment_muB": 2.21, "guest_bader_charge_e": 0.78, "largest_move_of_a_sheet_atom_A": 0.11, "cell_moment_muB": {"r²SCAN+rVV10": 2.0, "HSE06+rVV10": 2.0, "rev-vdW-DF2": 2.0, "RPBE": 2.0}, "highest_filled_and_lowest_empty_level_from_the_upper_vacuum_eV": {"r²SCAN+rVV10": [-2.65, -2.34], "HSE06+rVV10": [-2.7, -2.31]}}, "deepest_minimum": {"height_A": -2.63, "nearest_neighbours_A": {"O": [1.96, 2.43], "Si": [2.7]}, "guest_hirshfeld_moment_muB": 1.67, "guest_bader_charge_e": 1.34, "sheet_bonds_opened": ["O–Si from 1.61 to 3.19 Å"], "largest_move_of_a_sheet_atom_A": 1.45, "cell_moment_muB": {"r²SCAN+rVV10": 2.0, "HSE06+rVV10": 2.0, "rev-vdW-DF2": 2.0, "RPBE": 2.0}, "highest_filled_and_lowest_empty_level_from_the_upper_vacuum_eV": {"r²SCAN+rVV10": [-4.29, -2.7], "HSE06+rVV10": [-4.78, -2.49]}}, "top_of_the_path": {"height_A": -1.27, "nearest_neighbours_A": {"O": [2.56, 2.56, 2.67, 2.71], "Si": [3.0, 3.04, 3.06, 3.11, 3.14, 3.16]}, "guest_hirshfeld_moment_muB": 2.67, "guest_bader_charge_e": 0.54, "largest_move_of_a_sheet_atom_A": 0.34, "cell_moment_muB": {"r²SCAN+rVV10": 4.0, "HSE06+rVV10": 4.0, "rev-vdW-DF2": 4.0, "RPBE": 4.0}, "highest_filled_and_lowest_empty_level_from_the_upper_vacuum_eV": {"r²SCAN+rVV10": [-3.42, -2.57], "HSE06+rVV10": [-3.86, -2.53]}, "energy_of_bending_the_sheet_alone_eV": 0.71}, "path": {"about": "From above to below, in r²SCAN+rVV10. Energies count from the landing from above, and the images' include the smearing's entropy.", "steps": [{"minimum_eV": 0.0, "height_A": 2.44, "nearest_neighbours_A": {"O": [2.55, 2.55, 2.55, 2.55, 2.56, 2.56], "Si": [3.17, 3.17, 3.17, 3.17, 3.17, 3.17]}}, {"hop": "climbed", "top_eV": 0.98, "images_height_A": [2.44, 2.15, 1.21, 0.76, 0.45, -0.0, 0.0], "images_eV": [0.0, 0.2, 0.98, 0.69, 0.69, 0.49, 0.49], "images_cell_moment_muB": [2.0, 4.0, 4.0, 4.0, 4.0, 4.0, 4.0]}, {"minimum_eV": 0.49, "height_A": 0.0, "nearest_neighbours_A": {"O": [2.8, 2.81, 2.81, 2.81], "Si": [3.4, 3.4, 3.4, 3.4, 3.41, 3.41, 3.41, 3.41]}}, {"hop": "climbed", "top_eV": 0.98, "images_height_A": [0.0, -1.27, -2.38, -2.56, -2.42, -2.44], "images_eV": [0.49, 0.98, -0.58, -0.88, -0.58, 0.0], "images_cell_moment_muB": [4.0, 4.0, 2.0, 2.0, 2.0, 2.0], "its_dips_relaxed": [{"minimum_eV": -1.34, "height_A": -2.63, "nearest_neighbours_A": {"O": [1.96, 2.43], "Si": [2.7]}}]}, {"minimum_eV": 0.0, "height_A": -2.44, "nearest_neighbours_A": {"O": [2.55, 2.55, 2.55, 2.55, 2.56, 2.56], "Si": [3.17, 3.17, 3.17, 3.17, 3.17, 3.17]}}], "higher_paths_tops_eV": [1.02, 1.03]}, "structures": {"about": "Cartesian positions in Å, from r²SCAN+rVV10, of the guest and of 24 of the sheet's atoms about its way.", "cell": [[13.155, 4.557, 0.0], [-10.524, 9.114, 0.0], [0.0, 0.0, 18.0]], "empty": ["Si 0.00 3.04 1.61", "O 0.00 3.04 0.00", "Si 0.00 3.04 -1.61", "Si 2.63 1.52 1.61", "O 2.63 1.52 0.00", "Si 2.63 1.52 -1.61", "O 1.32 2.29 2.15", "O 1.31 2.26 -2.15", "O 2.62 0.00 2.15", "O 2.65 0.00 -2.15", "O -1.31 2.27 2.15", "O -1.32 2.29 -2.15", "Si 0.00 -3.04 1.61", "O 0.00 -3.04 0.00", "Si 0.00 -3.04 -1.61", "O -1.31 -2.27 2.15", "O -1.32 -2.29 -2.15", "O -2.64 0.00 2.15", "O -2.62 0.00 -2.15", "Si 2.63 -1.52 1.61", "O 2.63 -1.52 0.00", "Si 2.63 -1.52 -1.61", "O 1.32 -2.29 2.15", "O 1.31 -2.26 -2.15"], "landing_from_above": ["Zr 0.00 0.00 2.44", "Si 0.00 3.06 1.58", "O 0.00 3.08 -0.01", "Si 0.00 3.04 -1.63", "Si 2.65 1.52 1.58", "O 2.67 1.54 -0.01", "Si 2.64 1.52 -1.63", "O 1.27 2.19 2.17", "O 1.31 2.27 -2.15", "O 2.54 0.00 2.17", "O 2.66 0.00 -2.15", "O -1.27 2.20 2.18", "O -1.33 2.30 -2.15", "Si -0.01 -3.06 1.58", "O 0.00 -3.08 -0.01", "Si 0.00 -3.04 -1.63", "O -1.27 -2.20 2.17", "O -1.33 -2.30 -2.15", "O -2.53 0.00 2.17", "O -2.62 0.00 -2.15", "Si 2.64 -1.53 1.58", "O 2.67 -1.54 -0.01", "Si 2.64 -1.52 -1.63", "O 1.26 -2.20 2.17", "O 1.31 -2.27 -2.15"], "deepest_minimum": ["Zr 0.00 0.53 -2.69", "Si -0.08 3.06 1.46", "O -0.23 3.16 -0.12", "Si -0.45 3.04 -1.77", "Si 2.59 1.52 1.31", "O 2.61 1.59 -0.31", "Si 3.06 1.17 -1.81", "O 1.25 2.23 1.86", "O 1.86 1.12 -2.86", "O 2.63 -0.01 1.82", "O 3.59 -0.37 -1.77", "O -1.37 2.34 2.13", "O -2.13 2.93 -1.89", "Si 0.02 -3.00 1.66", "O 0.04 -2.93 0.04", "Si 0.13 -2.92 -1.57", "O -1.30 -2.25 2.20", "O -1.10 -1.97 -2.12", "O -2.62 0.02 2.31", "O -2.32 0.18 -2.06", "Si 2.67 -1.60 1.61", "O 2.68 -1.99 0.05", "Si 2.91 -1.80 -1.52", "O 1.33 -2.26 2.25", "O 1.43 -2.11 -2.16"], "top_of_the_path": ["Zr 0.09 0.01 -1.27", "Si -0.01 3.05 1.62", "O 0.00 3.12 0.01", "Si -0.05 3.05 -1.60", "Si 2.63 1.55 1.61", "O 2.68 1.71 0.00", "Si 2.63 1.58 -1.59", "O 1.30 2.27 2.16", "O 1.25 2.22 -2.20", "O 2.67 0.00 2.04", "O 2.56 -0.01 -1.98", "O -1.34 2.31 2.15", "O -1.50 2.58 -2.20", "Si 0.00 -3.03 1.61", "O 0.00 -3.04 -0.01", "Si -0.03 -3.07 -1.63", "O -1.32 -2.29 2.16", "O -1.46 -2.55 -2.21", "O -2.64 0.01 2.10", "O -2.35 0.01 -2.03", "Si 2.64 -1.55 1.60", "O 2.70 -1.71 0.00", "Si 2.65 -1.60 -1.60", "O 1.32 -2.27 2.15", "O 1.28 -2.25 -2.20"]}, "run_times": ["relaxation with r²SCAN+rVV10 in our DFT code (12 atoms): 12 s on 8 vCPUs (AMD EPYC).", "starting structures, relaxed by the learned potential PET-MAD-S 1.6 (84 atoms): 62 s on 4 vCPUs (AMD EPYC).", "r²SCAN+rVV10 relaxations in our DFT code, with searches for lower electronic states, 12 runs (84 to 85 atoms): 29 to 439 s each on 16 vCPUs (AMD EPYC).", "a search for resting places and paths, by the learned potential PET-MAD-S 1.6 (85 atoms): 874 s on 8 vCPUs (Intel Xeon).", "r²SCAN+rVV10 climbing elastic band in our DFT code, with a search for lower electronic states at its top, 9 runs (85 atoms): 721 to 1,933 s each on 16 vCPUs (AMD EPYC).", "single points in our DFT code, with searches for lower electronic states, by r²SCAN+rVV10, rev-vdW-DF2, RPBE, 5 runs (1 to 85 atoms): 60 to 247 s each on 16 vCPUs (AMD EPYC).", "HSE06+rVV10 single point in our DFT code, started from r²SCAN+rVV10's, with searches for lower electronic states, 5 runs (1 to 85 atoms): 18 to 33 s each on one H200.", "single points in our DFT code, with searches for lower electronic states, by r²SCAN+rVV10 (84 atoms): 27 s on 16 vCPUs (AMD EPYC).", "r²SCAN+rVV10 single points of the free atom in our DFT code, from 2 starts of its spin, with searches for lower electronic states (1 atoms): 683 s on 8 vCPUs (Intel Xeon).", "rev-vdW-DF2 single points of the free atom in our DFT code, from 2 starts of its spin, with searches for lower electronic states (1 atoms): 201 s on 8 vCPUs (AMD EPYC).", "RPBE single points of the free atom in our DFT code, from 2 starts of its spin, with searches for lower electronic states (1 atoms): 250 s on 8 vCPUs (Intel Xeon).", "HSE06+rVV10 single points of the free atom in our DFT code, from 2 starts of its spin, with searches for lower electronic states (1 atoms): 509 s on 8 vCPUs (AMD EPYC).", "r²SCAN+rVV10 relaxation of the solid metal in our DFT code (2 atoms): 24 s on 8 vCPUs (AMD EPYC)."]}